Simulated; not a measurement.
{"formula": "WN2", "space_group": "Fd-3m", "property": "large polarons", "method": {"name": "r²SCAN, by Fröhlich's model and Feynman's solution of it, from the band masses, the Born charges and the vibrations at Γ", "program": "dft", "known_error": "In our tests on six simple semiconductors and halides, the electrons' coupling lay within 20% of the value that follows from measurements in five (listed by Devreese, arXiv:cond-mat/0004497) and was half of it in CuCl (whose measured phonon we took from memory), and holes, edges of d or f bands and compounds of Pb, Bi or Po weren't tested."}, "notes": ["Spin–orbit coupling is left out. Where an edge is made of the levels of W, other than s levels, it can change that carrier's mass severalfold, and the other values change with the mass.", "Masses are in electron masses, at the polar phonons' energy from each band edge, and α is the Fröhlich coupling. The model leaves out short-range forces, which can trap a carrier whatever its α."], "caution": "Some of these results are doubtful; see the notes after them.", "values": {"electron_frohlich_coupling": 0.354, "electron_polaron_binding_meV": 47, "electron_polaron_mass_m_e": 0.24, "hole_frohlich_coupling": null, "hole_polaron_binding_meV": null, "hole_polaron_mass_m_e": null, "mean_longitudinal_polar_phonon_meV": 133}, "structure": {"origin_choice": 2, "cell": {"a": 8.504}, "sites": [["W", "8a", 0.125, 0.125, 0.125], ["N", "16c", 0, 0, 0]], "relaxed_in": "r²SCAN", "starting_structure": "a calculated one from the Materials Project"}, "ground_state": {"method": "r²SCAN", "program": "dft", "energy_above_hull_meV_per_atom": 166, "magnetic_order": "none"}, "notes_on_the_results": {"notes": ["ε∞ is 8.64 and ε₀ is 23.9, and 1/ε∞ − 1/ε₀, as a mean over directions, is 0.0739. The longitudinal polar modes that screen most lie at about 133 meV.", "Electrons, at Γ: the conductivity mass is 0.23, and α uses ⟨√m⟩² = 0.22, over 2 bands. Summed over the polar modes, α is 0.35, and with a mean phonon of 133 meV the length √(ħ/2mω) is 11.3 Å. The polaron is bound by 47.4 meV, and its mass is 0.24. By direction and band, the masses run from about 0.12 to 0.45 or more, so one mass stands for them only roughly.", "Holes, at L: the conductivity mass is 0.34, and α uses ⟨√m⟩² = 0.66. Summed over the polar modes, α is 0.61, and with a mean phonon of 133 meV the length √(ħ/2mω) is 6.6 Å. The polaron is bound by 81.4 meV, and its mass is 0.38. With the band's anisotropy, the coupling is taken to add to the polaron's mass as α = 0.68 would in a round band. By direction and band, the masses run from about 0.29 to 24 or more, so one mass stands for them only roughly. None of these numbers for the holes counts as a value, since in some directions their band turns back short of the energy at which its mass is fitted, which can make the conductivity mass several times too light.", "With so narrow a calculated gap, ε∞ and a light band's mass can be far off, and the polarons' values with them.", "The remaining notes are on the crystal's structure and ground state.", "The crystal's relaxation began in space group Pna2_1 with 12 atoms in the primitive cell, and ended within 0.03 Å of the higher symmetry of space group Fd-3m.", "Another structure of this formula, one from the Materials Project in space group P6_3/mmc, lies 59 meV per atom below the crystal.", "At its size, the gap in r²SCAN is typically 20 to 40% too narrow, by our tests, and can be under half the real one."]}, "run_times": {"this_property": ["r²SCAN DFPT Γ-point phonons, permittivity and Born charges with their ground state (6 atoms, 5×5×5 k-mesh, 8×8×8 k-mesh for the density and further k-points of its own for the field's response): 99 s on 4 vCPUs (Intel Xeon).", "r²SCAN single point with band energies, 2 runs (6 atoms, 5×5×5 k-mesh): 7 s (bands at 35 k-points) and 9 s (bands at 56 k-points) on 4 vCPUs (Intel Xeon).", "Together these used 7.7 vCPU-minutes."]}}